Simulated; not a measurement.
{"formula": "Mg3MnAu4", "space_group": "P4/mmm", "property": "relaxed structure and formation energy", "method": {"name": "r²SCAN", "program": "dft", "known_error": "On magnetic metals in our tests, it missed measured formation enthalpies by 0.08 eV per atom and volumes by 2% on average. Its competing phases and elements may have used any of our builds. Put on one zero, their energies agreed within 0.13 meV per atom in nine of ten, but about one magnetic run in fifty ended in another state."}, "notes": ["A learned potential took the relaxation's first steps, and DFT finished it. No distortion of lower symmetry was looked for, except any that an order of spins or orbitals brings, so the crystal may be unstable against one.", "The values with spin–orbit coupling rest on a further run, with no atom moved and the spins started along c. All the others leave it out.", "The hull is built from a list of measured and predicted phases of these elements, in the same method. Most of those were relaxed by a learned potential and then loosely by DFT, which in a few left the potential's cell as it was.", "In our tests the cohesive energies of 22 transition metals missed by 0.4 eV per atom on average, and a compound carries its elements' errors in proportion.", "The states at the Fermi level are averaged over about 0.1 eV.", "A label such as Mg1 counts that element's sites, in the structure's order.", "The formation energy is relative to hcp Mg, antiferromagnetic δ-Mn (lower in r²SCAN than its usual form) and fcc Au.", "Our list of phases has no other structure of this formula, so none was compared.", "r²SCAN can give a metal moments that are too large, or that the real one lacks, and can choose the wrong order."], "caution": "Some of these results are doubtful; see the notes after them.", "structure": {"cell": {"a": 3.266, "c": 12.941}, "sites": [["Mg", "1a", 0, 0, 0], ["Mg", "2g", 0, 0, 0.2533], ["Mn", "1b", 0, 0, 0.5], ["Au", "2h", 0.5, 0.5, 0.1262], ["Au", "2h", 0.5, 0.5, 0.3801]], "relaxed_in": "r²SCAN", "before_relaxation": {"source": "a calculated one from the Alexandria database", "space_group": "P4/mmm", "cell": {"a": 3.304, "c": 12.947}, "sites": [["Mg", "1a", 0, 0, 0], ["Mg", "2g", 0, 0, 0.2545], ["Mn", "1b", 0, 0, 0.5], ["Au", "2h", 0.5, 0.5, 0.1267], ["Au", "2h", 0.5, 0.5, 0.3816]]}}, "values": {"formation_energy_eV_per_atom": -0.533, "energy_above_hull_meV_per_atom": 11, "cohesive_energy_eV_per_atom": 3.29, "band_gap_eV": 0.0, "states_at_fermi_level_per_eV_per_atom": 0.31, "unenhanced_sommerfeld_coefficient_mJ_per_K2_per_mol_of_atoms": 0.74, "density_g_per_cm3": 11.02, "volume_Å3_per_atom": 17.25, "magnetic_order": "ferromagnetic", "kind_of_order_is_decided_in_this_method": false, "net_moment_μB_per_formula_unit": 4.35, "formation_energy_with_spin_orbit_eV_per_atom": -0.542, "band_gap_with_spin_orbit_eV": 0.0, "states_at_fermi_level_with_spin_orbit_per_eV_per_atom": 0.31, "dimensions_of_bonding": 3, "is_polar": false, "nearest_neighbours_Å": {"Mn–Au": 2.78, "Mg–Au": 2.83}, "neighbours": {"Mg1": "8 Au at 2.83 Å and 6 Mg (4 at 3.27 and 2 at 3.28 Å)", "Mg2": "8 Au (4 at 2.83 and 4 at 2.84 Å), 1 Mn at 3.19 Å and 5 Mg (4 at 3.27 and 1 at 3.28 Å)", "Mn": "8 Au at 2.78 Å, 2 Mg at 3.19 Å and 4 Mn at 3.27 Å", "Au1": "8 Mg (4 at 2.83 and 4 at 2.84 Å) and 6 Au (5 at 3.27 and 1 at 3.29 Å)", "Au2": "4 Mn at 2.78 Å, 4 Mg at 2.83 Å and 6 Au (1 at 3.10, 4 at 3.27 and 1 at 3.29 Å)"}, "lowest_mixture_of_other_formulas": [{"formula": "MgAu", "space_group": "Pm-3m", "share_of_atoms": 0.75, "formation_energy_eV_per_atom": -0.61, "structure_is_from": "the Materials Project"}, {"formula": "MnAu", "space_group": "P4/mmm", "share_of_atoms": 0.25, "formation_energy_eV_per_atom": -0.345, "structure_is_from": "the Materials Project"}], "energy_above_that_mixture_meV_per_atom": 11}, "notes_on_the_results": {"notes": ["The magnetic order is undecided, since the lowest states are too close to rank with confidence."]}, "run_times": {"relaxation_and_ground_state": ["The learned potential PET-OMat, first guess at the structure, which DFT may not use (8 atoms): 10 s on 4 vCPUs (AMD EPYC).", "r²SCAN single point, 7 runs (spin-polarised): from 9 s (8 atoms, 64 k-points) to 31 s (8 atoms, 676 k-points) on 4 vCPUs (AMD EPYC), summing to 2.5 min.", "r²SCAN single point, 6 runs (spin-polarised): from 10 s (16 atoms, 128 k-points, light settings) to 38 s (32 atoms, 121 k-points, light settings) on 16 vCPUs (AMD EPYC), summing to 2.4 min.", "r²SCAN relaxation (8 atoms, 256 k-points, spin-polarised, 8 steps): 14 s on 16 vCPUs (AMD EPYC).", "r²SCAN single point with band energies (8 atoms, 676 k-points, bands at 175 k-points, spin-polarised): 18 s on 16 vCPUs (AMD EPYC).", "r²SCAN single point with density of states (8 atoms, 243 k-points, 1,944-point k-mesh for the density of states, spin-polarised): 13 s on 16 vCPUs (AMD EPYC).", "r²SCAN+SOC single point with density of states (8 atoms, 243 k-points, 1,944-point k-mesh for the density of states): 30 s on 16 vCPUs (AMD EPYC).", "Together these used 69 vCPU-minutes."]}}